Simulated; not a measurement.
{"formula": "Na5GeP3", "space_group": "P2_1/c", "property": "lattice thermal conductivity", "of": {"temperature_K": 300}, "method": {"name": "the phonons' Boltzmann equation with three-phonon, four-phonon and isotope scattering, and wave-like tunnelling between branches, on forces from r²SCAN", "program": "The DFT code, phono3py 4.13 and FourPhonon 1.3, with our own scripts for the force constants", "known_error": "In our test of r²SCAN near 300 K on 7 crystals with such strongly damped phonons, it was typically a factor of 1.4 from the measured value, and mostly too low."}, "notes": ["The crystal is taken as perfectly ordered, and any mixing of its elements on one kind of site, as in a solid solution, would usually lower the conductivity, and greatly if their masses differ widely.", "The conductivity is a mean over directions, for the perfect lattice as it is at 0 K, whether or not that survives to this temperature.", "The force constants were fitted to the forces in 70 randomly displaced supercells, with Born charges found by perturbation theory with r²SCAN.", "The strongest bonds set the cubic forces' share, which says little of a loosely held atom.", "The carriers' medians are weighted by the heat that each mode carries, and that of the free path needn't be the product of the other two. These medians follow whichever modes still carry the heat, so more scattering can raise them.", "Branches are counted from the lowest at each wavevector.", "The phonons' mesh has 147 wavevectors, and a listed mode's share of the heat is that of all its equivalent wavevectors together. The modes nearest Γ also stand for the longer waves that the mesh misses, so their shares, and those of the lowest frequencies, depend on the mesh. The four-phonon rates are sampled at random, so the lifetime and share of a mode that is scattered mostly that way can be far off.", "Tunnelling between branches is in the conductivity, and is left out of the shares of the heat and of the medians.", "An element's sites are numbered in the order in which the structure lists them.", "Wavevectors q are in the reciprocal axes of the conventional cell.", "The remaining notes are on the crystal's structure and ground state.", "The gap in r²SCAN is typically 20 to 30% too narrow, by our tests."], "caution": "Some of these results are doubtful; see the notes after them.", "values": {"conductivity_W_per_m_K": 0.84, "conductivity_by_axis_W_per_m_K": {"a": 0.98, "b": 0.78, "c": 0.86}, "principal_conductivities_W_per_m_K": [0.77, 0.78, 0.99], "isotopically_pure_conductivity_W_per_m_K": 0.85, "conductivity_in_100_nm_grains_W_per_m_K": 0.79, "conductivity_by_axis_within_one_100_nm_grain_W_per_m_K": {"a": 0.9, "b": 0.73, "c": 0.81}, "frequency_below_which_heat_is_carried_in_100_nm_grains_cm-1": {"50%": 47, "90%": 184}, "percent_of_heat_by_the_lowest_three_branches_in_100_nm_grains": 53, "lattice_thermal_diffusivity_mm2_per_s": 0.47, "isochoric_heat_capacity_MJ_per_m3_K": 1.81, "heat_carriers": {"median_free_path_nm": 6.4, "median_speed_km_per_s": 2.3, "median_lifetime_ps": 2.5, "percent_of_heat_capacity_that_carries_half_the_heat": 0.51}, "frequency_below_which_heat_is_carried_cm-1": {"50%": 41, "90%": 176}, "percent_of_heat_by_frequency_cm-1": {"0 to 25": 24, "25 to 50": 33, "50 to 75": 13, "75 to 100": 6, "100 to 125": 5, "125 to 150": 4, "150 to 175": 5, "175 to 200": 3, "200 to 225": 2, "225 to 250": 1, "over 250": 5}, "percent_of_heat_by_branch": {"1": 18, "2": 25, "3": 15, "4": 3, "5": 5, "6": 2, "7 to 108": 32}, "modes_that_carry_the_most_heat": [{"branch": 2, "at": "q = (0, 1/7, 0)", "equivalent_wavevectors": 2, "frequency_cm-1": 20, "speed_km_per_s": 3.1, "lifetime_ps": 16, "percent_of_heat": 4.2}, {"branch": 3, "at": "q = (1/7, 0, 0)", "equivalent_wavevectors": 2, "frequency_cm-1": 34, "speed_km_per_s": 4.6, "lifetime_ps": 6.9, "percent_of_heat": 4.2}, {"branch": 1, "at": "q = (1/7, 0, −1/3)", "equivalent_wavevectors": 2, "frequency_cm-1": 21, "speed_km_per_s": 2.9, "lifetime_ps": 14, "percent_of_heat": 3.9}, {"branch": 2, "at": "q = (1/7, 0, 0)", "equivalent_wavevectors": 2, "frequency_cm-1": 21, "speed_km_per_s": 2.9, "lifetime_ps": 14, "percent_of_heat": 3.4}, {"branch": 3, "at": "q = (1/7, 0, −1/3)", "equivalent_wavevectors": 2, "frequency_cm-1": 38, "speed_km_per_s": 4.8, "lifetime_ps": 4.4, "percent_of_heat": 3.3}, {"branch": 2, "at": "q = (1/7, 0, −1/3)", "equivalent_wavevectors": 2, "frequency_cm-1": 23, "speed_km_per_s": 3.0, "lifetime_ps": 10, "percent_of_heat": 3.0}, {"branch": 1, "at": "q = (1/7, 1/7, −1/3)", "equivalent_wavevectors": 4, "frequency_cm-1": 26, "speed_km_per_s": 2.5, "lifetime_ps": 6.4, "percent_of_heat": 2.1}, {"branch": 2, "at": "q = (1/7, 1/7, 0)", "equivalent_wavevectors": 4, "frequency_cm-1": 26, "speed_km_per_s": 2.6, "lifetime_ps": 5.9, "percent_of_heat": 2.1}], "heat_capacity_weighted_anharmonic_linewidth_percent_of_frequency": 4.3, "cubic_forces_at_classical_thermal_displacements_percent_of_harmonic": 24, "four_phonon_percent_of_heat_carrying_phonons_scattering": 20, "tunnelling_percent_of_conductivity": 47}, "structure": {"cell": {"a": 8.023, "b": 7.326, "c": 15.357, "beta": 121.38}, "sites": [["Na", "4e", 0.0607, 0.0053, 0.2418], ["Na", "4e", 0.2519, 0.5323, 0.584], ["Na", "4e", 0.3338, 0.6498, 0.2583], ["Na", "4e", 0.3408, 0.1636, 0.9191], ["Na", "4e", 0.413, 0.0164, 0.5877], ["Ge", "4e", 0.0141, 0.1427, 0.5865], ["P", "4e", 0.0206, 0.1868, 0.4336], ["P", "4e", 0.2632, 0.7376, 0.4191], ["P", "4e", 0.3112, 0.2358, 0.7272]], "relaxed_in": "r²SCAN", "starting_structure": "a calculated one from the Materials Project"}, "ground_state": {"method": "r²SCAN", "program": "dft", "energy_above_hull_meV_per_atom": 0, "magnetic_order": "none"}, "notes_on_the_results": {"notes": ["The direction of the lowest principal value lies 9° from the normal to a and b.", "The conductivity would be 18% higher without four-phonon scattering, and unchanged in the relaxation-time approximation.", "Our own correction for the longest sound waves, which phono3py's mesh samples poorly, gives 10% of the conductivity.", "The grains' walls are taken to scatter every phonon. The conductivity in grains includes 0.40 W/(m K) of tunnelling, which was calculated again with the walls' scattering added to the modes' widths. The values by axis within one grain include tunnelling.", "Tunnelling isn't calculated again for the mean values without four-phonon scattering and with one isotope of each element, but is held at 0.40 W/(m K).", "By the fitted force constants, the lowest optical mode at Γ is 51 cm⁻¹, with 54% of its kinetic energy on Na (40% on Na2), 24% on P and 22% on Ge; and the lowest mode of the waves that double the cell, at q = (0, 0, 1/2), is 32 cm⁻¹, moving the atoms mostly along a, with 45% of its kinetic energy on Na (14% on Na2), 30% on P (11% on P1) and 25% on Ge. Under 40 cm⁻¹ the fit can be off by tens of cm⁻¹, and can hide a weak instability. A mode can be low because its atoms are heavy, so these shares needn't show which atom is held most loosely.", "At 300 K its phonons are strongly damped. Heat then also shifts their frequencies, which is left out, and can change the value by a third or more.", "A separate calculation of its harmonic spectrum, by frozen waves, found no imaginary mode at its own wavevectors.", "The remaining notes are on the crystal's structure and ground state.", "Learned potentials relaxed some other structures of this formula and put them higher, and DFT didn't calculate them, so one may still be lower."]}, "run_times": {"this_property": ["Drawing of randomly displaced supercells: 6 s on 4 vCPUs (AMD EPYC).", "r²SCAN single point, 74 runs: from 16 s (108 atoms, 4 k-points) to 1.9 min (180 atoms, 2×2×2 k-mesh) on 16 vCPUs (Intel Xeon), summing to 52 min.", "r²SCAN DFPT permittivity and Born charges with their ground state (36 atoms, 36 k-points, further k-points of its own for the field's response): 4.2 min on 16 vCPUs (Intel Xeon).", "phono3py and FourPhonon, phonon Boltzmann transport with three-phonon scattering and randomly sampled four-phonon processes, after a fit of force constants to given forces (36 atoms, 147 three-phonon q-points): 13 min on 16 vCPUs (AMD EPYC).", "Together these used 18 vCPU-hours."]}}